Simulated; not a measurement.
{"formula": "CaAl2Si2O8", "space_group": "P-1", "property": "point defect", "of": {"defect": "Li on Ca's site", "site": ["Ca", "2i", 0.1892, 0.0816, 0.0767]}, "method": {"name": "r²SCAN supercell at one k-point, searched from several starting structures in PBEsol, corrected for its size, and set against HSE06's band edges", "program": "VASP 6.6.1, with our DFT code for the band edges and the permittivity, and pydefect 0.10.1 for the correction", "known_error": "Twenty-four acceptors' levels were 0.26 eV from measured ones on average, and mostly too deep, and localised holes were up to 0.8 eV too deep; formation energies were 0.5 eV off for Schottky and Frenkel pairs, nearly all in halides, and a like calculation of neutral oxygen vacancies was 0.8 eV off."}, "notes": ["Charges from +1 to −1 were calculated, in a supercell of 104 atoms whose images lie 11.4 Å apart. There, at one mean-value k-point, away from Γ, VASP relaxed twelve defect structures with PBEsol, and then, with r²SCAN, the best at each charge that the defect held. A relaxation stops, often at its first step in the second functional, once it is predicted to gain under 4 meV more in the first or 8 meV in the second, and that gain is counted. One that runs out of steps may have up to 50 meV left. The size correction (after Kumagai and Oba) uses a static permittivity of 5.5 to 10.2 by axis. Of two sites it is on the one that is lowest at a charge of −1, by 0.08 eV in PBEsol. Its other charges were started only there, and on another site its levels may differ.", "The remaining notes are on the crystal's structure and ground state.", "The gap in r²SCAN is typically 20 to 30% too narrow, by our tests."], "caution": "Some of these results are doubtful; see the notes after them.", "structure": {"cell": {"a": 8.149, "b": 8.765, "c": 9.474, "alpha": 89.68, "beta": 82.3, "gamma": 84.89}, "sites": [["Ca", "2i", 0.1892, 0.0816, 0.0767], ["Ca", "2i", 0.2677, 0.4224, 0.5], ["Al", "2i", 0.0238, 0.7778, 0.555], ["Al", "2i", 0.1114, 0.7278, 0.0475], ["Al", "2i", 0.3802, 0.4324, 0.8101], ["Al", "2i", 0.4997, 0.0598, 0.3112], ["Si", "2i", 0.0016, 0.4458, 0.2061], ["Si", "2i", 0.1064, 0.07, 0.706], ["Si", "2i", 0.4044, 0.7607, 0.4459], ["Si", "2i", 0.4762, 0.7462, 0.9544], ["O", "2i", 0.0066, 0.0651, 0.331], ["O", "2i", 0.0088, 0.7002, 0.8982], ["O", "2i", 0.026, 0.12, 0.8703], ["O", "2i", 0.0664, 0.3778, 0.3531], ["O", "2i", 0.089, 0.2071, 0.5901], ["O", "2i", 0.1337, 0.5592, 0.1377], ["O", "2i", 0.1828, 0.4658, 0.7539], ["O", "2i", 0.2282, 0.6983, 0.5108], ["O", "2i", 0.2924, 0.8255, 0.0217], ["O", "2i", 0.295, 0.0102, 0.7122], ["O", "2i", 0.3725, 0.9148, 0.3596], ["O", "2i", 0.3955, 0.2802, 0.9289], ["O", "2i", 0.4329, 0.1314, 0.1536], ["O", "2i", 0.4455, 0.5958, 0.8723], ["O", "2i", 0.4748, 0.2154, 0.4325], ["O", "2i", 0.4974, 0.3887, 0.6414]], "relaxed_in": "r²SCAN", "starting_structure": "a calculated one from the Materials Project"}, "values": {"host_band_gap_eV": 6.72, "stable_charges": [0, -1], "further_charges_may_be_stable": true, "transition_levels": [{"charges": "0/-1", "above_valence_band_eV": 1.85, "below_conduction_band_eV": 4.87, "kind": "hole localised at the defect"}], "formation_energy_with_fermi_level_at_valence_band_top_eV": {"0": 1.96, "-1": 3.81}, "formation_energy_with_fermi_level_in_mid_gap_eV": 0.45, "growth_for_these_energies": {"favours_the_defect": "most", "chemical_potentials_from_elements_at_0_K_eV": {"Li": -3.39, "Ca": -6.39}, "in_equilibrium_with": ["O₂ gas at 1000 K and 1 bar", "solid SiO₂ from the Materials Project", "solid Al₂SiO₅ from the Materials Project", "solid Ca₃Al₂Si₃O₁₂ from the Materials Project", "solid LiAlSiO₄ from the Materials Project"]}, "unpaired_electrons": {"0": 1, "-1": 0}, "capture_of_a_carrier": {"charge_before": 0, "captures": "electron", "zero_phonon_line_eV": 4.87, "relaxation_energy_eV": 1.69, "mean_phonon_energy_meV": 75, "huang_rhys_factor": 22.5, "classical_barrier_to_nonradiative_capture_eV": 1.5, "emission_peak_if_radiative_eV": 3.18, "emission_width_at_300_K_eV": 0.88}}, "ground_state": {"method": "r²SCAN", "program": "our DFT code", "energy_above_hull_meV_per_atom": 4, "magnetic_order": "none"}, "notes_on_the_results": {"notes": ["Aligned by the mean electrostatic potential, HSE06's valence-band top lies 0.84 eV below r²SCAN's, and its conduction-band bottom 0.27 eV above r²SCAN's, whose gap is 5.61 eV with the supercell's settings. Unless it is said below, a deep level stays put while those edges move, so its depth changes by that edge's shift.", "At the level (0/−1) the hole is localised on a pair of O that were 2.61 Å apart. Its energy is taken from the orbital that it empties, in the distorted cell with that orbital filled, since r²SCAN would spread it out, and moves with the valence-band top from r²SCAN to HSE06. It isn't known whether the defect can turn positive, since no starting structure put a second hole into the first one's distortion.", "At a charge of −1, it has 4 O at 1.99 to 2.62 Å, where Ca had 7 O at 2.28 to 2.77 Å (of which 3 O are now 2.84 to 3.43 Å away), and lies 0.8 Å off the site. At a charge of 0 the defect has the localised hole. It is shared by two O, which close from 2.61 to 2.30 Å and hold 48% of its orbital each.", "These energies put the crystal 4 meV per atom above its competing phases of other formulas, which is within the functional's error, so it is taken as level with them, which narrows the chemical potentials' range or fixes them.", "At a charge of 0 the defect can capture an electron from the conduction-band bottom, which frees 4.87 eV. The atoms then move, by 4.2 amu^½ Å in mass-weighted distance, and give 1.69 eV to phonons, so the emission peaks at 3.18 eV. Of that relaxation, 0.43 eV is the correction for the cell's size, mostly for the ions' polarisation beyond it. The motion and its forces are only those within the cell. By the forces that set off that motion, the phonons' mean energy is 75 meV, and so the Huang–Rhys factor is 23. That makes the band 0.84 eV wide at half its height in the cold, and 0.88 eV at 300 K. The two states' parabolas cross 1.5 eV up, which is the classical barrier to capture without light. Any error in HSE06's gap passes into these energies. Stiff modes rule the phonons' mean energy, so the Huang–Rhys factor is a lower bound. In our tests in GaN, this method's emission peaks were 0.15 to 0.9 eV too low.", "By this method a hole also traps itself in the perfect crystal, by 1.08 eV, so no more than the rest of its depth binds it to the defect.", "With the Fermi level at the valence-band top, the formation energy is 4.20 eV at a charge of +1. By these runs that charge is never stable, and in a larger cell the defect may not keep it.", "O₂ is taken as no richer than at 1000 K and 1 bar, and all else is at 0 K. With the Fermi level less than 2.92 eV below the conduction-band bottom its energy is below zero, so it would form until it had pushed the Fermi level back.", "Only the nearest neighbours are listed, so longer bonds may be left out. HSE06 often makes so wide a gap too narrow, by a few tenths of an eV or, in the widest, by over 2 eV, so levels may lie further from one edge or both than is given, and one just inside the true gap may be missed. The edges' error also passes into the formation energies of charged states, and of those with a shallow or localised carrier.", "Another form of this crystal is 4 meV per atom lower, so this one may be unstable to a distortion that this supercell can't hold."]}, "run_times": {"this_property": ["Our DFT code, r²SCAN single point (52 atoms, 16 k-points): 9 s on 16 vCPUs (AMD EPYC).", "Our DFT code, HSE06 single point (52 atoms, 12 k-points): 2.5 min on 32 vCPUs (AMD EPYC).", "Our DFT code, r²SCAN single point with band energies (52 atoms, 36 k-points, bands at 4 k-points): 17 s on 16 vCPUs (AMD EPYC).", "Our DFT code, r²SCAN DFPT Γ-point phonons, permittivity and Born charges with their ground state (52 atoms, 16 k-points, further k-points of its own for the field's response): 9 s on one H100 GPU.", "pydefect, finite-size charge corrections, 27 runs: 2 to 4 s each on 4 vCPUs, summing to 78 s.", "Its runs, timed or not, include those on the perfect crystal, and any on an element, but not those behind its hull of competing phases."]}}